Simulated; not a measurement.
{"formula": "C17H13BrClNO", "space_group": "P-1", "property": "band gap", "method": {"name": "HSE06, without phonons or spin–orbit coupling, but for the values that name the coupling", "program": "dft", "known_error": ""}, "notes": ["HSE06's band edges were sought on its k-mesh, at points where the ground state's bands lie at or near their edges, and where its own levels pointed to a narrower gap. So a place that symmetry doesn't fix is usually taken from those bands, and is only rough.", "Coordinates of k are in the reciprocal axes of the conventional cell."], "structure": {"cell": {"a": 4.718, "b": 10.707, "c": 14.693, "alpha": 110.24, "beta": 97.51, "gamma": 94.37}, "sites": [["C", "2i", 0.0235, 0.1819, 0.0103], ["C", "2i", 0.0385, 0.4492, 0.1289], ["C", "2i", 0.0697, 0.2259, 0.4517], ["C", "2i", 0.0705, 0.3924, 0.3763], ["C", "2i", 0.1223, 0.6497, 0.8508], ["C", "2i", 0.1261, 0.7838, 0.9111], ["C", "2i", 0.1776, 0.6746, 0.6905], ["C", "2i", 0.1808, 0.2831, 0.9916], ["C", "2i", 0.1849, 0.8454, 0.6135], ["C", "2i", 0.1912, 0.4163, 0.0508], ["C", "2i", 0.1957, 0.3418, 0.4467], ["C", "2i", 0.2937, 0.6166, 0.7667], ["C", "2i", 0.3103, 0.7959, 0.6865], ["C", "2i", 0.3145, 0.9651, 0.6079], ["C", "2i", 0.3111, 0.0127, 0.2562], ["C", "2i", 0.4356, 0.1286, 0.2493], ["C", "2i", 0.4405, 0.9667, 0.328], ["H", "2i", 0.0149, 0.0782, 0.9628], ["H", "2i", 0.0486, 0.5543, 0.1738], ["H", "2i", 0.0447, 0.5461, 0.3422], ["H", "2i", 0.1656, 0.1872, 0.506], ["H", "2i", 0.1131, 0.958, 0.2083], ["H", "2i", 0.2498, 0.8626, 0.8966], ["H", "2i", 0.218, 1.0011, 0.5522], ["H", "2i", 0.3125, 0.495, 0.036], ["H", "2i", 0.3435, 0.427, 0.7682], ["H", "2i", 0.33, 0.163, 0.1941], ["H", "2i", 0.3929, 0.3962, 0.4956], ["H", "2i", 0.4272, 0.4534, 0.6714], ["H", "2i", 0.5169, 0.662, 0.7982], ["O", "2i", 0.2013, 0.5094, 0.3761], ["N", "2i", 0.2815, 0.4701, 0.7184], ["Br", "2i", 0.2653, 0.8053, 0.3361], ["Cl", "2i", 0.3613, 0.2415, 0.8914]], "relaxed_in": "r²SCAN+rVV10", "starting_structure": "a measured one from the Crystallography Open Database"}, "values": {"band_gap_eV": 3.53, "gap_type": "indirect", "valence_top_at": "zone-boundary point k = (−0.5, 0.5, 0.5)", "conduction_bottom_at": "near k = (0.03, 0.23, −0.46)", "least_direct_gap_eV": 3.65, "least_direct_gap_at": "zone-boundary point k = (0.5, −0.5, 0)", "band_gap_with_spin_orbit_eV": 3.53}, "ground_state": {"method": "r²SCAN+rVV10", "program": "dft", "energy_above_hull_meV_per_atom": 227, "band_gap_eV": 2.82, "magnetic_order": "none"}, "notes_on_the_results": {"notes": ["Spin–orbit coupling doesn't change the gap in r²SCAN on this structure, and so is taken not to change HSE06's."]}, "run_times": {"this_property": ["HSE06 single point with band energies (68 atoms, 16 k-points, bands at 5 k-points): 27 s on 32 vCPUs (AMD EPYC).", "r²SCAN single point, 2 runs (68 atoms): 13 s (16 k-points) and 43 s (72 k-points) on 16 vCPUs (Intel Xeon).", "r²SCAN single point with band energies, 2 runs (68 atoms, 16 k-points): 10 s (bands at 37 k-points) and 65 s (bands at 79 k-points) on 16 vCPUs.", "r²SCAN+SOC single point with band energies (68 atoms, 16 k-points, with a search for the band edges over many further k-points): 38 s on 16 vCPUs (Intel Xeon).", "Together these used 59 vCPU-minutes.", "Of these, the runs added for a study of the band edges with spin–orbit coupling (methods run: r²SCAN, r²SCAN+SOC) used 45 vCPU-minutes.", "A calculation may also rest on runs that weren't added for it."]}}